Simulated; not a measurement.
{"formula": "RhAs3", "space_group": "Im-3", "property": "the elastic constants, and the bulk, shear and Young's moduli, in a hybrid", "method": {"name": "small strains in a hybrid, starting from the crystal as relaxed in r²SCAN0", "program": "dft", "run_in": "r²SCAN0", "as_run": ["The DFT code strained the relaxed crystal in r²SCAN0. Its stresses are corrected for a coarse k-mesh by runs of r²SCAN. r²SCAN has next to no gap there, so a second coarse mesh checks that correction. With unscreened exchange a metal's shear constants may be further off."], "in_general": "The crystal is strained slightly along each independent direction, in the hybrid that relaxed it and its own magnetic order. Each cell's atoms are relaxed on a coarse k-mesh, and r²SCAN's change of stress on a fine one corrects for that, except in a magnetic or correlated insulator, or where a strain nearly closes r²SCAN's gap. The moduli are Hill's means at 0 K. The DFT code relaxes the crystal and each strained cell's atoms, and gives the stresses. Our own scripts combine them and fit the constants.", "caveats": ["Those differ slightly, which adds to the error of any difference between the runs, and can by itself fail a check."]}, "notes": ["The DFT code strained the relaxed crystal in r²SCAN0. Its stresses are corrected for a coarse k-mesh by runs of r²SCAN. r²SCAN has next to no gap there, so a second coarse mesh checks that correction. With unscreened exchange a metal's shear constants may be further off."], "structure": {"cell": {"a": 8.419}, "sites": [["Rh", "8c", 0.25, 0.25, 0.25], ["As", "24g", 0, 0.1453, 0.3489]], "relaxed_in": "r²SCAN0", "starting_structure": "a measured one from the Crystallography Open Database"}, "values": {"bulk_modulus_in_GPa": 144, "shear_modulus_in_GPa": 97, "Young's_modulus_in_GPa": 238}, "notes_on_the_results": {"notes": ["Elastic constants in GPa (atoms relaxed under strains of about 2%): C₁₁ = 284, C₁₂ = 73.4, C₄₄ = 92.4.", "A polycrystal, by Hill's mean: bulk modulus 144 GPa, shear modulus 97.3 GPa, Young's modulus 238 GPa, Poisson's ratio 0.22.", "With 64 k-points on the coarse mesh in place of 27, the bulk and shear moduli are 143 and 96.8 GPa, and single strains' stiffnesses move by up to 2%.", "Held at r²SCAN0's lattice and not its own, and with its atoms relaxed, r²SCAN gives a bulk modulus of 147 GPa and a shear modulus of 87.8 GPa."], "on_the_method": {"caveats": ["With 64 k-points on the coarse mesh in place of 27, the bulk and shear moduli are 143 and 96.8 GPa, and single strains' stiffnesses move by up to 2%."]}}, "run_times": {"this_calculation": ["r²SCAN relaxation in a fixed cell for the elastic constants, 3 runs (16 atoms, 8×8×8 k-mesh): from 36 s (3 steps) to 4.4 min (5 steps) on 16 vCPUs, summing to 6.5 min.", "r²SCAN0 relaxation in a fixed cell for the elastic constants, 2 runs (16 atoms, 3×3×3 k-mesh, 3 steps): 32 s to 1.7 min each on 16 vCPUs.", "r²SCAN single point for the elastic constants, 4 runs (16 atoms): from 7 s (3×3×3 k-mesh) to 11 s (4×4×4 k-mesh) on 4 vCPUs (AMD EPYC), summing to 36 s.", "r²SCAN single point for the elastic constants, 2 runs (16 atoms, 8×8×8 k-mesh): 89 to 90 s each on 16 vCPUs (Intel Xeon).", "r²SCAN0 single point for the elastic constants, 2 runs (16 atoms, 4×4×4 k-mesh): 4.8 to 4.9 min each on 16 vCPUs (Intel Xeon).", "Together these used 5.7 vCPU-hours."]}}